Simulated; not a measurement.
{"formula": "SrLaGa3O7", "space_group": "Cmm2", "property": "point defect", "of": {"defect": "Zr on La's site"}, "method": {"name": "r²SCAN supercell at one k-point, searched from several starting structures in PBEsol, relaxed in VASP, given its energies by single points in our DFT code, corrected for its size, and set against HSE06's band edges", "program": "VASP 6.6.1 for the supercells' structures, with our DFT code for their energies, our DFT code for the band edges and the permittivity, and pydefect 0.10.1 for the correction", "known_error": "Twenty donors' levels were 0.15 eV from measured ones on average, but the seven deeper than 0.1 eV were 0.4 off and the worst 1.4; formation energies were 0.5 eV off for Schottky and Frenkel pairs, nearly all in halides, and a like calculation of neutral oxygen vacancies was 0.8 eV off. All those tests but the oxygen vacancies' had VASP's energies for the supercells, and not our DFT code's. The cells weren't relaxed again in our DFT code, which would usually change the energies only slightly."}, "notes": ["Charges from +1 to −1 were calculated, in a supercell of 48 atoms whose images lie 9.7 Å apart. There, at one mean-value k-point, away from Γ, VASP relaxed eleven defect structures with PBEsol, and then, with r²SCAN, the best at each charge that the defect held. A relaxation stops, often at its first step in the second functional, once it is predicted to gain under 4 meV more in the first or 8 meV in the second, and that gain is counted. One that runs out of steps may have up to 50 meV left. The size correction (after Kumagai and Oba) uses a static permittivity of 9.1 to 14.4 by axis.", "Each charge's spin was chosen at a k-point that splits degenerate levels, and in PBEsol unless another came close there, so a higher one may be the true one. Only the nearest neighbours are listed, so longer bonds may be left out. HSE06 often makes so wide a gap too narrow, by a few tenths of an eV or, in the widest, by over 2 eV, so levels may lie further from one edge or both than is given, and one just inside the true gap may be missed. The edges' error also passes into the formation energies of charged states, and of those with a shallow or localised carrier.", "The remaining notes are on the crystal's structure and ground state.", "The gap in r²SCAN is typically 20 to 30% too narrow, by our tests."], "caution": "Some of these results are doubtful; see the notes after them.", "structure": {"cell": {"a": 11.395, "b": 11.372, "c": 5.336}, "sites": [["Sr", "4e", 0, 0.1616, 0], ["La", "4d", 0.3364, 0, 0.0173], ["Ga", "4c", 0.25, 0.25, 0.51], ["Ga", "4d", 0.144, 0, 0.4751], ["Ga", "4e", 0, 0.3565, 0.5426], ["O", "2a", 0, 0, 0.3273], ["O", "2b", 0, 0.5, 0.7067], ["O", "4d", 0.1485, 0, 0.8119], ["O", "4e", 0, 0.3683, 0.205], ["O", "8f", 0.1264, 0.2918, 0.7114], ["O", "8f", 0.2158, 0.1241, 0.305]], "relaxed_in": "r²SCAN", "starting_structure": "a calculated one from the Alexandria database"}, "values": {"host_band_gap_eV": 5.04, "stable_charges": [1, -1], "transition_levels": [{"charges": "+1/-1", "above_valence_band_eV": 4.34, "below_conduction_band_eV": 0.7}], "formation_energy_with_fermi_level_at_valence_band_top_eV": {"+1": -1.99, "-1": 6.7}, "formation_energy_with_fermi_level_in_mid_gap_eV": 0.53, "growth_for_these_energies": {"favours_the_defect": "most", "chemical_potentials_from_elements_at_0_K_eV": {"Zr": -4.48, "La": -4.7}, "in_equilibrium_with": ["solid SrGa₂O₄ from the Materials Project", "solid GaO from our own calculations", "solid SrGa₁₂O₁₉ from the Materials Project", "solid Sr₂Zr₇O₁₆ from the Materials Project"]}}, "ground_state": {"method": "r²SCAN", "program": "our DFT code", "energy_above_hull_meV_per_atom": 0, "magnetic_order": "none"}, "notes_on_the_results": {"notes": ["Aligned by the mean electrostatic potential, HSE06's valence-band top lies 0.75 eV below r²SCAN's, and its conduction-band bottom 0.33 eV above r²SCAN's, whose gap is 3.97 eV with the supercell's settings. Unless it is said below, a deep level stays put while those edges move, so its depth changes by that edge's shift.", "The formation energies and levels are from single points in our DFT code with r²SCAN, at the same k-point, on the structures that VASP relaxed: the perfect cell's and the defect's at charges of +1, 0 and −1, and also as the trapped electron distorts it. The elements' energies are our DFT code's too, as the chemical potentials are. The structures, the spins, the orbitals that decide which states count and the relaxation that follows a capture are VASP's. So are r²SCAN's own gap and band edges above.", "The level (+1/−1) takes more than one electron at once (negative U), and there the charge 0 lies 0.17 eV higher with its electron self-trapped (and its self-interaction taken out).", "At a charge of +1, it has 6 O at 2.02 to 2.29 Å, where La had 8 O at 2.41 to 2.91 Å (of which 2 O are now 3.52 Å away), and lies 0.3 Å off the site. At a charge of −1, it has 6 O at 1.90 to 2.70 Å, where La had 8 O at 2.41 to 2.91 Å (of which 2 O are now 3.21 to 3.96 Å away), and lies 0.6 Å off the site, and one O atom has moved 1.0 Å off its site.", "The following capture's numbers are only for information, and aren't settled, since one of its two states is never stable. At a charge of 0 the defect can capture a hole from the valence-band top, which frees 4.51 eV. The atoms then move, by 5.7 amu^½ Å in mass-weighted distance, and give 1.82 eV to phonons, so the emission peaks at 2.69 eV. Of that relaxation, 0.42 eV is the correction for the cell's size, mostly for the ions' polarisation beyond it. The motion and its forces are only those within the cell. By the forces that set off that motion, the phonons' mean energy is 51 meV, and so the Huang–Rhys factor is 36. That makes the band 0.72 eV wide at half its height in the cold, and 0.83 eV at 300 K. The two states' parabolas cross 0.99 eV up, which is the classical barrier to capture without light. Any error in HSE06's gap passes into these energies. This capture is at the level (+1/0), 4.51 eV above the valence-band top and 0.53 eV below the conduction-band bottom. That isn't among the levels above, since the state at a charge of 0 misses being stable by 0.17 eV where it comes nearest. In that state the electron traps itself. 33% of its orbital is on one Ga, with 28% in all on two O and 6% on one Zr nearby. The Ga's 4 bonds to O, of 1.85 to 1.90 Å, lengthen by between 0.06 and 0.19 Å. The Ga moves 0.27 Å relative to those neighbours.", "At a charge of −1 at least one starting structure didn't settle, or rearranged the whole cell, and is left out. Where Zr has a partly filled d or f shell, its levels are less sure, since r²SCAN misplaces such a shell.", "With the Fermi level at the valence-band top, the formation energy is 2.52 eV at a charge of 0. By these runs that charge is never stable.", "O₂ is taken as no richer than at 1000 K and 1 bar, and all else is at 0 K. With the Fermi level less than 1.99 eV above the valence-band top its energy is below zero, so it would form until it had pushed the Fermi level back."]}, "run_times": {"this_property": ["Our DFT code, r²SCAN single point (24 atoms, 24 k-points): 16 s on 4 vCPUs (AMD EPYC).", "Our DFT code, HSE06 single point with band energies (24 atoms, 16 k-points, bands at 1 k-point): 93 s on 16 vCPUs (AMD EPYC).", "Our DFT code, r²SCAN single point with band energies (24 atoms, 54 k-points, bands at 4 k-points): 26 s on 4 vCPUs (AMD EPYC).", "Our DFT code, r²SCAN DFPT Γ-point phonons, permittivity and Born charges with their ground state (24 atoms, 24 k-points, further k-points of its own for the field's response): 74 s on 16 vCPUs (AMD EPYC).", "pydefect, finite-size charge corrections, 19 runs: 2 to 4 s each on 4 vCPUs, summing to 41 s.", "Our DFT code, r²SCAN single point, 5 runs (48 atoms, 1 k-point): from 28 s (charged cell) to 66 s on 4 vCPUs (Intel Xeon), summing to 3.8 min.", "Our DFT code, r²SCAN single point with band energies (24 atoms, 54 k-points, bands at 12 k-points): 76 s on 4 vCPUs (Intel Xeon).", "Its runs, timed or not, include those on the perfect crystal, and any on an element, but not those behind its hull of competing phases."]}}